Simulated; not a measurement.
{"formula": "GdNbO4", "space_group": "I4_1/a", "property": "magnetic ground state among collinear orders", "method": {"name": "r²SCAN", "program": "dft", "known_error": "On compounds whose moments are Gd's in our tests, it told rightly whether a magnet has a net moment or is an antiferromagnet in 74 of 88, and gave a net moment to 14 of the 68 antiferromagnets. Its competing phases and elements may have used one too. Put on one zero, their energies agreed within 0.13 meV per atom in nine of ten, but about one magnetic run in fifty ended in another state."}, "notes": ["The moments are spins alone, and a site's is that within a sphere whose radius is about 0.4 of its atom's shortest bond.", "In a wide-gap oxide of Ti, V, Nb, Ta, Mo or W, the gap in r²SCAN is typically 0 to 15% below the measured edge of absorption, by our tests."], "caution": "Some of these results are doubtful; see the notes after them.", "structure": {"origin_choice": 2, "cell": {"a": 5.25, "c": 11.139}, "sites": [["Gd", "4a", 0, 0.25, 0.125], ["Nb", "4b", 0, 0.25, 0.625], ["O", "16f", 0.1732, -0.0018, 0.2863]], "relaxed_in": "r²SCAN", "starting_structure": "a calculated one from the Open Quantum Materials Database"}, "values": {"magnetic_order": "antiferromagnetic", "kind_of_order_is_decided_in_this_method": true, "net_moment_μB_per_formula_unit": 0.0, "site_moments_μB": {"Gd": [6.89, -6.89]}, "list_of_orders": [{"order": "the ground state's order (spins opposed in all of the Gd–Gd pairs at 3.83 Å and none at 5.25 Å)", "energy_meV_per_magnetic_atom": -0.8}, {"order": "spins opposed in 3/4 of the Gd–Gd pairs at 3.83 Å and half at 5.25 Å", "energy_meV_per_magnetic_atom": -0.6}, {"order": "spins opposed in half of the Gd–Gd pairs at 3.83 Å and none at 5.25 Å", "energy_meV_per_magnetic_atom": -0.4}, {"order": "spins opposed in half of the Gd–Gd pairs at 3.83 Å and all at 5.25 Å", "energy_meV_per_magnetic_atom": -0.4}, {"order": "parallel spins", "energy_meV_per_magnetic_atom": 0}]}, "ground_state": {"method": "r²SCAN", "program": "dft", "energy_above_hull_meV_per_atom": 0}, "notes_on_the_results": {"notes": ["By their coarse meshes of k-points, the list's energies can be several meV off.", "The lowest orders that were compared lie within 1 meV per magnetic atom of each other, so in this method the crystal would order only below about 10 K, if at all, unless other pairs of spins couple more strongly.", "In a separate calculation of its elastic constants at 0 K, a strain lowered the structure's energy, so it came out mechanically unstable. These values are for it undistorted.", "Spins are opposed in all of the Gd–Gd pairs at 3.83 Å and in none at 5.25 Å. The spins form alternating (001) layers, 2.8 Å apart.", "This is the lowest state found from six collinear starts. The list's distances and energies, per Gd, are from rougher runs with fewer k-points, on the structure relaxed from parallel spins. With the full k-points, and relaxed only where that promised a gain, this state lies 0.8 meV per Gd below parallel spins. Relaxing this order promised next to no gain, so its structure is the one to which the parallel start relaxed. The list leaves out further states, from −0.2 up."]}}